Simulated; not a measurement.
{"formula": "K2LaPaTe4", "space_group": "P2/m", "property": "relaxed structure and formation energy", "method": {"name": "r²SCAN+rVV10", "program": "dft", "known_error": "On compounds of Pa to Cm in our tests, with or without rVV10, it missed over 50 measured formation enthalpies by 0.07 to 0.08 eV per atom and 147 volumes by 2.2% on average. Its competing phases and elements may have used any of our builds. Put on one zero, their energies agreed within 0.13 meV per atom in nine of ten, but about one magnetic run in fifty ended in another state."}, "notes": ["A learned potential took the relaxation's first steps, and DFT finished it. No distortion of lower symmetry was looked for, except any that an order of spins or orbitals brings, so the crystal may be unstable against one.", "The values with spin–orbit coupling rest on a further run, with no atom moved and the spins started along c. All the others leave it out. With Pa to Cm we haven't tested the coupling's effect on the formation energy against measurement, and it can differ much between functionals and between programs.", "The hull is built from a list of measured and predicted phases of these elements, in the same method. Most of those were relaxed by a learned potential and then loosely by DFT, which in a few left the potential's cell as it was.", "In our tests the cohesive energies of Th to Cm missed by up to 1 eV per atom.", "A label such as K1 counts that element's sites, in the structure's order.", "The formation energy is relative to bcc K, double hcp La, tetragonal Pa and trigonal Te.", "Our list of phases has no other structure of this formula, so none was compared.", "Few compounds of Pa have been made, so a missing competing phase is likelier than usual.", "A partly filled 5f shell has several states in r²SCAN, and a calculation can end in one that is up to 0.1 eV per atom above the lowest, with another gap and another ranking of the magnetic orders. In our tests, r²SCAN's volumes for metals with moments on uranium, plutonium or americium ran from 6% too small to 15% too large.", "Protactinium has no stable isotope, so this crystal is radioactive.", "r²SCAN+rVV10 can give a metal moments that are too large, or that the real one lacks, and can choose the wrong order."], "caution": "Some of these results are doubtful; see the notes after them.", "values": {"formation_energy_eV_per_atom": -1.431, "energy_above_hull_meV_per_atom": 23, "cohesive_energy_eV_per_atom": 4.3, "band_gap_eV": 0.0, "states_at_fermi_level_per_eV_per_atom": 0.28, "unenhanced_sommerfeld_coefficient_mJ_per_K2_per_mol_of_atoms": 0.65, "density_g_per_cm3": 5.36, "volume_Å3_per_atom": 37.09, "magnetic_order": "antiferromagnetic", "kind_of_order_is_decided_in_this_method": false, "net_moment_μB_per_formula_unit": 0.0, "formation_energy_with_spin_orbit_eV_per_atom": -1.419, "band_gap_with_spin_orbit_eV": 0.0, "states_at_fermi_level_with_spin_orbit_per_eV_per_atom": 0.33, "dimensions_of_bonding": 3, "is_polar": false, "nearest_neighbours_Å": {"Pa–Te": 3.16, "La–Te": 3.23, "K–Te": 3.47}, "neighbours": {"K1": "6 Te (4 at 3.51 and 2 at 3.53 Å) [KTe₆ octahedron, angles 81 to 99°]", "K2": "6 Te at 3.47 Å [KTe₆ octahedron, angles 81 to 99°]", "La": "6 Te at 3.23 Å [LaTe₆ octahedron, angles 87 to 93°]", "Pa": "6 Te (2 at 3.16 and 4 at 3.18 Å) [PaTe₆ octahedron]", "Te1": "1 Pa at 3.16 Å, 2 La at 3.23 Å and 3 K (2 at 3.47 and 1 at 3.53 Å)", "Te2": "2 Pa at 3.18 Å, 1 La at 3.23 Å and 3 K (1 at 3.47 and 2 at 3.51 Å)"}, "lowest_mixture_of_other_formulas": [{"formula": "KLaTe2", "space_group": "R-3m", "share_of_atoms": 0.5, "formation_energy_eV_per_atom": -1.745, "structure_is_from": "the Materials Project"}, {"formula": "K2PaTe3", "space_group": "C2/m", "share_of_atoms": 0.375, "formation_energy_eV_per_atom": -1.274, "structure_is_by_analogy": true}, {"formula": "Pa7Te12", "space_group": "P-6", "share_of_atoms": 0.092, "formation_energy_eV_per_atom": -1.039, "structure_is_by_analogy": true}, {"formula": "Pa7Te", "space_group": "Fm-3m", "share_of_atoms": 0.033, "formation_energy_eV_per_atom": -0.245, "structure_is_from": "Alexandria"}], "energy_above_that_mixture_meV_per_atom": 23}, "structure": {"cell": {"a": 8.01, "b": 4.542, "c": 8.557, "beta": 107.6}, "sites": [["K", "1a", 0, 0, 0], ["K", "1e", 0.5, 0.5, 0], ["La", "1f", 0, 0.5, 0.5], ["Pa", "1g", 0.5, 0, 0.5], ["Te", "2m", 0.2475, 0, 0.7214], ["Te", "2n", 0.2651, 0.5, 0.2805]], "relaxed_in": "r²SCAN+rVV10", "before_relaxation": {"source": "a calculated one from the Alexandria database", "space_group": "P2/m", "cell": {"a": 7.974, "b": 4.551, "c": 8.724, "beta": 107.39}, "sites": [["K", "1a", 0, 0, 0], ["K", "1e", 0.5, 0.5, 0], ["La", "1f", 0, 0.5, 0.5], ["Pa", "1g", 0.5, 0, 0.5], ["Te", "2m", 0.2491, 0, 0.7178], ["Te", "2n", 0.2702, 0.5, 0.2855]]}}, "notes_on_the_results": {"notes": ["The states at the Fermi level are averaged over about 0.1 eV. Its bands overlap so little that this average may be what gives it most of them, so they and the Sommerfeld coefficient are only rough.", "Through its 6 Te, La shares edges with 2 La and 4 Pa. Through its 6 Te, Pa shares edges with 4 La and 2 Pa. That count leaves out K.", "The moments on protactinium are the spins alone, without the orbital moment, which opposes the spin and is usually as large or larger. The real moments on protactinium, and their order, may be quite different, and in many such metals they vanish.", "The magnetic order is undecided, since the lowest states are too close to rank with confidence.", "It has no gap, as the valence and conduction bands overlap, by at least 0.11 eV. DFT can miss strong correlation in the 5f bands of protactinium, so the real states at the Fermi level may be quite different.", "With spin–orbit coupling it has no gap, as the valence and conduction bands overlap by at least 0.15 eV. Without it there is none, as they overlap by at least 0.11 eV. The two overlaps come from different k-points, so a change in them needn't all be the coupling's."]}, "run_times": {"relaxation_and_ground_state": ["The learned potential PET-MAD, first guess at the structure, which DFT may not use (8 atoms): 9 s on 4 vCPUs (AMD EPYC).", "r²SCAN+rVV10 single point, 2 runs (8 atoms): 27 s (144 k-points, light settings) and 37 s (32 k-points, spin-polarised) on 4 vCPUs (Intel Xeon).", "r²SCAN+rVV10 single point, 13 runs (spin-polarised, light settings): from 11 s (8 atoms, 160 k-points) to 57 s (32 atoms, 45 k-points) on 16 vCPUs, summing to 6.5 min.", "r²SCAN+rVV10 relaxation, 4 runs (spin-polarised): from 47 s (8 atoms, 140 k-points, 6 steps) to 98 s (8 atoms, 300 k-points, 4 steps) on 16 vCPUs (Intel Xeon), summing to 4.8 min.", "r²SCAN+rVV10 single point with band energies, 3 runs (16 atoms, 160 k-points, spin-polarised): from 73 s (bands at 126 k-points) to 2.1 min (bands at 35 k-points) on 16 vCPUs, summing to 5.2 min.", "r²SCAN+rVV10 single point with density of states (16 atoms, 40 k-points, 320-point k-mesh for the density of states, spin-polarised): 72 s on 16 vCPUs (Intel Xeon).", "r²SCAN+rVV10+SOC single point with density of states (16 atoms, 40 k-points, 320-point k-mesh for the density of states): 4.1 min on 16 vCPUs (Intel Xeon).", "r²SCAN+rVV10+SOC single point with band energies (16 atoms, 40 k-points, bands at 13 k-points): 82 s on 16 vCPUs (Intel Xeon).", "Together these used 6.3 vCPU-hours."]}}